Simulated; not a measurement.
{"formula": "CaMgS2", "space_group": "R-3m", "property": "Seebeck coefficient against doping and temperature", "of": {"carriers": "holes"}, "method": {"name": "Boltzmann equation at a constant relaxation time, on HSE06's bands with spin–orbit coupling, as our own script fitted them to its levels and r²SCAN's", "program": "The DFT code and BoltzTraP2 26.3.1", "known_error": "In our only tests with gaps over 1 eV in r²SCAN, on three oxides and TiCoSb, whose gaps reach 2.2 eV, it fell short of all 14 measured coefficients, typically by a third."}, "notes": ["BoltzTraP2 interpolated the bands from 209 k-points that symmetry leaves distinct, and misses further points near the edges by about 1 meV.", "Each mass is that of one parabolic band with as many holes and the same conductivity or Seebeck coefficient.", "The values without an axis are for grains of all orientations side by side.", "While one sign of carrier conducts, the coefficient depends on how the relaxation time changes with energy, and not on its length. The second set of values has scattering in proportion to the density of states, which in doped crystals missed measurements by more, nearly always falling short, and sometimes had the wrong sign.", "Doping only moves the Fermi level in the static crystal's bands, which is crude at 10²¹ per cm³. Phonon drag and polarons are left out, and whether the crystal can be so doped or so heated isn't calculated.", "The remaining notes are on the crystal's structure and ground state.", "The gap in r²SCAN is typically 20 to 30% too narrow, by our tests."], "caution": "Some of these results are doubtful; see the notes after them.", "structure": {"cell": {"a": 3.855, "c": 18.884}, "sites": [["Ca", "3a", 0, 0, 0], ["Mg", "3b", 0, 0, 0.5], ["S", "6c", 0, 0, 0.2431]], "relaxed_in": "r²SCAN", "starting_structure": "a calculated one from the Materials Project"}, "values": {"net_doping_per_cm3": [1e+18, 1e+19, 1e+20, 1e+21], "seebeck_coefficient_microvolt_per_K": {"300 K": [468, 276, 130, 64], "600 K": [617, 421, 244, 114], "900 K": [704, 506, 316, 155]}, "seebeck_coefficient_with_scattering_by_density_of_states_microvolt_per_K": {"300 K": [388, 197, 47, 33], "600 K": [503, 307, 131, 54], "900 K": [583, 386, 200, 78]}, "seebeck_coefficient_by_axis_microvolt_per_K": {"a": {"300 K": [497, 306, 155, 66], "600 K": [645, 449, 265, 119], "900 K": [723, 525, 332, 162]}, "c": {"300 K": [448, 255, 104, 60], "600 K": [585, 389, 215, 106], "900 K": [677, 480, 292, 144]}}, "conductivity_over_relaxation_time_1e18_per_ohm_m_s": {"300 K": [0.036, 0.35, 2.8, 23], "600 K": [0.027, 0.27, 2.5, 22], "900 K": [0.024, 0.24, 2.3, 21]}, "conductivity_over_relaxation_time_by_axis_1e18_per_ohm_m_s": {"a": {"300 K": [0.022, 0.22, 2.2, 22], "600 K": [0.022, 0.22, 2.2, 21], "900 K": [0.021, 0.21, 2.1, 20]}, "c": {"300 K": [0.064, 0.61, 4.2, 24], "600 K": [0.039, 0.38, 3.3, 24], "900 K": [0.03, 0.29, 2.8, 22]}}, "fermi_level_below_the_valence_band_top_eV": {"300 K": [-0.08, -0.01, 0.07, 0.24], "600 K": [-0.22, -0.1, 0.03, 0.22], "900 K": [-0.41, -0.23, -0.04, 0.2]}, "conductivity_mass_in_electron_masses": {"300 K": [0.78, 0.81, 0.99, 1.2], "600 K": [1.0, 1.0, 1.1, 1.3], "900 K": [1.2, 1.2, 1.2, 1.3]}, "seebeck_mass_in_electron_masses": {"300 K": [0.82, 0.84, 1.1, 2.2], "600 K": [1.3, 1.3, 1.5, 2.1], "900 K": [1.7, 1.7, 1.8, 2.1]}, "highest_power_factor_over_relaxation_time_1e10_W_per_m_K2_s": {"300 K": 9.5, "600 K": 29, "900 K": 51}, "doping_at_that_power_factor_per_cm3": {"300 K": 8e+20, "600 K": 1e+21, "900 K": 1e+21}, "seebeck_coefficient_at_that_power_factor_microvolt_per_K": {"300 K": 72, "600 K": 114, "900 K": 155}, "with_a_coefficient_of_at_least_100_microvolt_per_K": {"highest_power_factor_over_relaxation_time_1e10_W_per_m_K2_s": {"300 K": 6.9}, "doping_at_that_power_factor_per_cm3": {"300 K": 3e+20}, "seebeck_coefficient_at_that_power_factor_microvolt_per_K": {"300 K": 101}}, "gap_of_these_bands_eV": 3.79}, "ground_state": {"method": "r²SCAN", "program": "dft", "energy_above_hull_meV_per_atom": 28, "magnetic_order": "none"}, "notes_on_the_results": {"notes": ["The bands are r²SCAN's, corrected by a fit to HSE06's own levels at 58 k-points. Near the edges the fit misses a point that is left out of it by about 1 meV, on average.", "The bands have a gap of 3.79 eV, against a gap of 3.19 eV in r²SCAN with spin–orbit coupling.", "Within 0.3 eV of their top, the valence bands have maxima at Γ (one valley), at Γ (one valley, 0.09 eV lower) and at Γ (one valley, 0.17 eV lower).", "The highest power factor is sought among the dopings of 10¹⁷ to 10²¹ per cm³ that give the coefficient the carriers' own sign, and leave the Fermi level within 0.5 eV of the gap. At 600 and 900 K it is still rising at one of those limits. At 300 K its coefficient is under 100 μV/K in size, so the carriers' own conduction of heat would leave a poor thermoelectric."]}, "run_times": {"this_property": ["r²SCAN+SOC single point with band energies, 5 runs (4 atoms, 108 k-points): from 5 s (bands at 4 k-points) to 14 s (bands at 100 k-points) on 4 vCPUs (Intel Xeon), summing to 46 s.", "Gaussian-process model of a hybrid's correction to the bands, 3 runs: 1 s each on 4 vCPUs (AMD EPYC), summing to 3 s.", "HSE06+SOC single point with band energies, 2 runs (4 atoms, 64 k-points, light settings): 17 s (bands at 28 k-points) and 30 s (bands at 20 k-points) on 16 vCPUs (AMD EPYC).", "BoltzTraP2, band interpolation and Boltzmann transport (4 atoms, 6 bands, 209 irreducible k-points): 6 s on 4 vCPUs (AMD EPYC).", "BoltzTraP2, band interpolation and search for valleys (4 atoms, 6 bands, 209 irreducible k-points): 4 s on 4 vCPUs (AMD EPYC).", "Together these used 16 vCPU-minutes."]}}